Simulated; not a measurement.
{"formula": "Cs5AgBr4", "space_group": "I4/mmm", "property": "orbital make-up of the electronic states", "method": {"name": "r²SCAN+rVV10, with Löwdin's projections of the states", "program": "our DFT code", "known_error": "In our tests on 61 crystals, our DFT code and VASP agreed within 0.05 eV on a centre and 1 point on a share nine times in ten, but another choice of orbitals often changes a share by 10 to 60% of itself, and typically moves a centre by 0.1 eV, or by 0.3 for an early metal's d and 0.7 for a metal's p."}, "notes": ["Our DFT code projects the states on free atoms' orbitals, made orthogonal by Löwdin's method, and our own script averages over energy, so counts and shares are approximate.", "A shell's centre is the mean energy of the middle 80% of its filled states, over all its element's atoms, and its marks are the means around their 10% and 90% points. Its count includes its share of the bonds, so a formally empty shell has one too.", "Energies are from the valence-band top, and states are counted down to −12 eV, or −17 for Cs 5p and Br 4p. A shell may have gaps between its marks, so its centre is a mean and needn't be a level. Weight in a distant band can pull a mark far out, and the centre too.", "The shares of the highest filled and the lowest empty state are means over any states that are degenerate with them. Those within 0.3 eV can differ, since a flatter band nearby can outweigh that state.", "The empty d shell of Cs isn't projected on, so the other atoms' shares take in part of that weight.", "These states are calculated without spin–orbit coupling, which would split Br 4p and Cs 5p.", "The remaining notes are on the crystal's structure and ground state.", "r²SCAN+rVV10 puts Cu's and Ag's filled d levels too high, so such a compound's gap is typically 1 to 2 eV too narrow, and can close."], "caution": "Some of these results are doubtful; see the notes after them.", "structure": {"cell": {"a": 5.13, "c": 36.317}, "sites": [["Cs", "2a", 0, 0, 0], ["Cs", "4e", 0, 0, 0.2], ["Cs", "4e", 0, 0, 0.3984], ["Ag", "2b", 0, 0, 0.5], ["Br", "4e", 0, 0, 0.1003], ["Br", "4e", 0, 0, 0.2993]], "relaxed_in": "r²SCAN+rVV10", "starting_structure": "a calculated one from the Alexandria database"}, "values": {"filled_shells": {"Cs 5p": {"electrons_per_atom": 6.0, "centre_eV": -8.83, "lower_mark_eV": -9.0, "upper_mark_eV": -8.7}, "Ag 4d": {"electrons_per_atom": 10.0, "centre_eV": -3.13, "lower_mark_eV": -3.2, "upper_mark_eV": -3.1}, "Br 4p": {"electrons_per_atom": 5.8, "centre_eV": -2.82, "lower_mark_eV": -3.1, "upper_mark_eV": -2.6}}, "shares_within_0.3_eV_of_the_valence_band_top_percent": {"Br 4p": 1, "the rest": 99}, "shares_within_0.3_eV_of_the_conduction_band_bottom_percent": {"Br 4p": 2, "the rest": 98}, "shares_of_the_highest_filled_state_percent": {"Br 4p": 1, "the rest": 99}, "shares_of_the_lowest_empty_state_percent": {"Br 4p": 2, "the rest": 98}}, "ground_state": {"method": "r²SCAN+rVV10", "program": "our DFT code", "energy_above_hull_meV_per_atom": 84, "magnetic_order": "none"}, "notes_on_the_results": {"notes": ["The highest energy at which Cs 5p holds most of the states is −8.71 eV, and the next band begins 5.45 eV above that.", "The rest of the states lies in shells that aren't named, such as most elements' outer s, or in no orbital, as between the atoms. At the valence-band top and conduction-band bottom it is so large that the named shells are a poor description. Most metals' empty p shells aren't projected on, so their neighbours' counts and shares take in part of that weight."]}, "run_times": {"this_property": ["Our DFT code, r²SCAN+rVV10 single point with density of states (10 atoms, 5×5×5 k-mesh, 11×11×11 k-mesh for the density of states): 35 s on 16 vCPUs (Intel Xeon)."]}}